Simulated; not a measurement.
{"reaction": "Pt(acac)2 + H2 → PtH(acac) + Hacac", "what": "Exchange of acac in bis(acetylacetonato)platinum with H2, in the gas", "ligands": {"acac": "acetylacetonato"}, "about": "Each species is calculated as one uncharged molecule in vacuum, in its lowest form found, whatever its form in a real solid, liquid or vapour. Molecules are chosen to fill series, and some have never been made.", "series": ["Exchange of acac in M(acac)2 with H2, in the gas", "Exchange of acac in Pt(acac)2 with a co-reactant, in the gas"], "method": {"program": "The DFT code, in Gaussian basis sets, with all electrons and scalar relativity (X2C).", "structures": "Shapes, conformers and spins were searched with the learned potential OrbMol-v2. The lowest few of each spin were then relaxed in PBE0-D3(BJ), which also gave the harmonic vibrations. That used x2c-TZVPPall on C and H, and the energies' basis on other atoms.", "energies": "Single points on those structures, each with a search for lower electronic states, in x2c-TZVPPall (quadruple zeta from K on) with added diffuse functions, and with no counterpoise correction. Open shells are unrestricted, and so is a singlet where that lowers it. Each species has the spin that is lowest in ωB97M-V, which is the main method. ωB97M(2) is a double hybrid. Its second-order term can fail badly for a partly filled d shell, above all in the first row.", "CCSD(T)": "On restricted Hartree–Fock orbitals, in x2c-TZVPPall, plus MP2's change on going to x2c-QZVPPall with added diffuse functions. Hf to Hg instead have cc-pwCVTZ-PP and cc-pwCVQZ-PP, with core potentials. The valence is correlated, with any shells just under it, and the rest is frozen. It isn't extrapolated to a complete basis.", "thermal_terms": "An ideal gas at 1 bar, of rigid rotors with PBE0-D3(BJ)'s unscaled harmonic vibrations. The entropy of modes under about 100 cm⁻¹ is damped by Grimme's formula. Only one conformer counts, so entropies and free energies of floppy molecules are rough. All the methods share these terms, and the spin–orbit shift.", "charges_and_bond_orders": "Intrinsic charges and spin populations come from the DFT code's own form of intrinsic atomic orbitals, and bond orders are Wiberg–Mayer indices in similar orbitals.", "spin_orbit_coupling": "Its shift is that of self-consistent two-component PBE0, in a triple-zeta basis with spin–orbit core potentials on heavy atoms. A light degenerate radical has its first-order lowering instead, and a free F, Cl or Br atom has its hydride's shift plus that lowering (an atom's from the DFT code's built-in PBE atom)."}, "check_against_measurements": "This reaction counts as unchecked, as the check had too few cases like it. On 30 measured exchange enthalpies (nearly all the mean, per ligand, of replacing all of a centre's halides, methyls or hydrides with HF or water), ωB97M-V is off by a mean of 5 kJ/mol (11%), and passes the marks that were set beforehand.", "check_of_the_search": "Of 139 random reactions that were searched again, with 2.5 times the effort and other random starts, 0 of 263 species and 2 of 32 saddles came out over 4 kJ/mol lower. The largest fall in a barrier was 41 kJ/mol (13%). The reaction enthalpies moved by a mean of 0.1 kJ/mol (0.04%). That leaves out 1 whose repeat hadn't ended.", "products_less_reactants": {"enthalpy_at_298_K_kJ_per_mol": {"ωB97M-V": 164.1, "PBE0-D3(BJ)": 160.4, "r²SCAN-D4": 176.4, "ωB97M(2)": 182.5, "CCSD(T)": 175.2}, "agreement": "The 5 values agree on its sign. They span 22 kJ/mol, or 13% of ωB97M-V's.", "its_parts_kJ_per_mol": {"ωB97M-V electronic energy": 154.4, "spin–orbit shift": -2.2, "PBE0-D3(BJ) zero-point energy": 18.2, "heating to 298 K": -6.3}, "PBE0-D3(BJ)_entropy_at_298_K_J_per_mol_K": 107, "ωB97M-V_Gibbs_energy_at_1_bar_kJ_per_mol": {"298 K": 132, "500 K": 109, "700 K": 88}, "D3(BJ)_dispersion's_part_of_PBE0's_value_kJ_per_mol": 11.3}, "barrier": {"path": "One step, in the reactant's spin, in which one molecule of the co-reactant binds to the centre, and passes a hydrogen to the leaving ligand's donor atom. No other mechanism was searched, and one may be faster. Oxidative addition followed by reductive elimination, a common path on a centre with d electrons to spare, wasn't searched.", "search": "It's the lowest found in 24 tries with the learned potential OrbMol-v2, refined in PBE0-D3(BJ). It was followed downhill to both sides in PBE0-D3(BJ) too.", "check_against_measurements": "This kind of step is unchecked, as the check had no such case. A check on 9 measured activation energies (of β-hydride elimination from alkyls of B, Al and Ga, and of the decay of SiH4, Si2H6 and GeH4) missed its marks, as only 5 gave a saddle in PBE0. With ωB97M-V added for such saddles, 9 of the same cases give one, and ωB97M-V is off by a mean of 10 kJ/mol (6.3%), and most on Si2H6, whose saddle lies under its products. Its changes between like molecules are 83% off, and too few are clear for a verdict.", "notes": ["In enthalpy the saddle lies below the separate products, so parting those takes more than this barrier."], "from_the_separate_reactants_to_the_saddle_without_tunnelling": {"enthalpy_at_298_K_kJ_per_mol": {"ωB97M-V": 134.3, "PBE0-D3(BJ)": 133.6, "r²SCAN-D4": 136.5, "ωB97M(2)": 140.4, "CCSD(T)": 146.3}, "agreement": "The 5 values agree on its sign. They span 13 kJ/mol, or 9% of ωB97M-V's.", "its_parts_kJ_per_mol": {"ωB97M-V electronic energy": 134.4, "spin–orbit shift": -1.7, "PBE0-D3(BJ) zero-point energy": 6.4, "heating to 298 K": -4.8}, "PBE0-D3(BJ)_entropy_at_298_K_J_per_mol_K": -81, "ωB97M-V_Gibbs_energy_at_1_bar_kJ_per_mol": {"298 K": 159, "500 K": 176, "700 K": 194}, "D3(BJ)_dispersion's_part_of_PBE0's_value_kJ_per_mol": -5.2}, "saddle_in_PBE0-D3(BJ)": {"imaginary_wavenumber_cm⁻¹": 381, "breaking": [{"bond": "H–H", "length_Å": 0.788, "order": 0.82}, {"bond": "Pt–O", "length_Å": 2.4, "order": 0.15}], "forming": [{"bond": "O–H", "length_Å": 2.147, "order": 0.0}, {"bond": "Pt–H", "length_Å": 1.934, "order": 0.12}], "moving_hydrogen's_intrinsic_charge_e": 0.04, "centre's_intrinsic_charge_e": 0.9, "atoms_Å": "Pt 0.000 0.000 0.000; C -0.125 -0.260 4.217; C -0.239 -0.669 2.782; O 0.038 0.256 1.958; C -0.619 -1.973 2.465; C -0.760 -2.506 1.182; C -1.169 -3.937 1.013; O -0.571 -1.895 0.087; H -0.373 -1.072 4.896; H -0.788 0.587 4.404; H 0.894 0.080 4.412; H -0.820 -2.637 3.293; H -0.388 -4.472 0.470; H -1.345 -4.427 1.968; H -2.075 -3.984 0.407; C 3.885 2.014 -1.454; C 2.542 1.333 -1.372; O 2.050 1.227 -0.233; C 1.969 0.882 -2.589; C 0.800 0.167 -2.803; C 0.446 -0.222 -4.210; O -0.069 -0.247 -1.960; H 4.270 2.081 -2.470; H 4.595 1.464 -0.833; H 3.800 3.016 -1.031; H 2.541 1.095 -3.480; H -0.540 0.175 -4.456; H 0.379 -1.310 -4.274; H 1.173 0.139 -4.933; H -0.716 1.788 -0.174; H 0.045 1.990 -0.135"}}, "rates": {"method": "Transition-state theory for this one path, with no tunnelling or recrossing, for a free precursor molecule in 100 Pa of the co-reactant. It's capped where the step or its reverse would outrun the collisions of hard spheres 5 Å across. Oxidative addition followed by reductive elimination, a common path on a centre with d electrons to spare, wasn't searched. It's the forward rate alone, in the high-pressure limit, so a small molecule at a reactor's pressure can be far slower, and a surface far faster. The rates aren't checked against measurements, and an error of 10 kJ/mol changes one 8-fold at 300 °C. The methods share their entropies, whose error can be tenfold too, and isn't in the spread.", "200 °C": {"log10_of_the_rate_per_s": {"ωB97M-V": -9.2, "PBE0-D3(BJ)": -9.1, "r²SCAN-D4": -9.4, "ωB97M(2)": -9.8, "CCSD(T)": -10.5}, "spread_across_methods_in_powers_of_ten": 1.4, "in_ωB97M-V": {"set_by": "the saddle", "ΔH_kJ_per_mol": 134, "log10_of_the_prefactor_of_exp(−ΔH/RT)_per_s": 5.6}}, "300 °C": {"log10_of_the_rate_per_s": {"ωB97M-V": -6.5, "PBE0-D3(BJ)": -6.5, "r²SCAN-D4": -6.7, "ωB97M(2)": -7.1, "CCSD(T)": -7.6}, "spread_across_methods_in_powers_of_ten": 1.2, "in_ωB97M-V": {"set_by": "the saddle", "ΔH_kJ_per_mol": 134, "log10_of_the_prefactor_of_exp(−ΔH/RT)_per_s": 5.6}}, "400 °C": {"log10_of_the_rate_per_s": {"ωB97M-V": -4.7, "PBE0-D3(BJ)": -4.6, "r²SCAN-D4": -4.9, "ωB97M(2)": -5.2, "CCSD(T)": -5.6}, "spread_across_methods_in_powers_of_ten": 1.0, "in_ωB97M-V": {"set_by": "the saddle", "ΔH_kJ_per_mol": 134, "log10_of_the_prefactor_of_exp(−ΔH/RT)_per_s": 5.7}}}, "species": [{"species": "Pt(acac)2", "name": "bis(acetylacetonato)platinum", "formula": "C10H14O4Pt", "spin": "singlet", "spins_tried": ["singlet", "triplet"], "starts_relaxed": {"by the learned potential": 38, "by DFT, until clearly higher": 2}, "in_PBE0-D3(BJ)": {"bonds_to_the_centre": [{"ligand": "acac", "count": 2, "binds": "by 2 of its 2 possible donor atoms", "distances_Å": {"Pt–O": [1.976, 1.976]}, "sum_of_those_bonds'_orders": 0.88, "ligand's_intrinsic_charge_e": -0.42}], "angles_degrees": {"O–Pt–O": [85, 95, 180]}, "centre's_charge_e": {"intrinsic": 0.84, "Bader": 1.01}, "dipole_moment_D": 0.0, "highest_filled_level_eV": -5.95, "orbital_gap_eV": 4.65, "zero_point_energy_kJ_per_mol": 598.5, "entropy_at_298_K_J_per_mol_K": 539, "strongest_harmonic_infrared_bands_[cm⁻¹,km/mol]": [[1452, 274], [1473, 132], [1506, 170], [1577, 705], [1628, 878]], "atoms_Å": "Pt 0.000 0.000 0.000; C -0.214 0.024 4.223; C -0.473 -0.385 2.806; O 0.149 0.310 1.945; C -1.340 -1.446 2.542; C -1.684 -1.940 1.283; C -2.637 -3.090 1.175; O -1.265 -1.509 0.165; H -0.735 -0.611 4.935; H -0.530 1.060 4.361; H 0.859 -0.014 4.418; H -1.788 -1.933 3.396; H -2.153 -3.910 0.641; H -2.971 -3.440 2.149; H -3.502 -2.786 0.583; C 2.635 3.092 -1.175; C 1.687 1.937 -1.282; O 1.265 1.509 -0.165; C 1.348 1.439 -2.541; C 0.480 0.378 -2.805; C 0.225 -0.034 -4.221; O -0.148 -0.313 -1.945; H 3.001 3.415 -2.147; H 3.478 2.808 -0.544; H 2.130 3.926 -0.683; H 1.802 1.921 -3.394; H -0.844 0.039 -4.430; H 0.508 -1.080 -4.348; H 0.775 0.578 -4.932"}}, {"species": "H2", "name": "hydrogen", "formula": "H2", "smiles": "[H][H]", "spin": "singlet"}, {"species": "PtH(acac)", "name": "(acetylacetonato)hydridoplatinum", "formula": "C5H8O2Pt", "spin": "singlet", "spins_tried": ["singlet", "triplet"], "starts_relaxed": {"by the learned potential": 30, "by DFT, until clearly higher": 3}, "in_PBE0-D3(BJ)": {"bonds_to_the_centre": [{"ligand": "H", "count": 1, "distances_Å": {"Pt–H": 1.551}, "bond_order": 0.78, "relaxed_force_constant_N_per_m": 312, "ligand's_intrinsic_charge_e": -0.2}, {"ligand": "acac", "count": 1, "binds": "by 2 of its 2 possible donor atoms", "distances_Å": {"Pt–O": [1.922, 2.08]}, "sum_of_those_bonds'_orders": 0.92, "ligand's_intrinsic_charge_e": -0.38}], "angles_degrees": {"H–Pt–O": [87, 177], "O–Pt–O": [96]}, "centre's_charge_e": {"intrinsic": 0.57, "Bader": 0.58}, "dipole_moment_D": 3.46, "highest_filled_level_eV": -6.72, "orbital_gap_eV": 4.08, "zero_point_energy_kJ_per_mol": 320.2, "entropy_at_298_K_J_per_mol_K": 409, "strongest_harmonic_infrared_bands_[cm⁻¹,km/mol]": [[632, 45], [1447, 122], [1561, 396], [1645, 322], [2326, 249]], "atoms_Å": "Pt 0.000 0.000 0.000; H 1.006 0.447 1.093; C -2.415 -1.837 -3.090; C -1.329 -1.585 -2.089; O -1.402 -0.507 -1.449; C -0.322 -2.556 -1.916; C 0.743 -2.516 -1.033; C 1.716 -3.654 -0.987; O 1.053 -1.597 -0.188; H -2.208 -2.699 -3.721; H -3.354 -2.005 -2.558; H -2.548 -0.949 -3.709; H -0.385 -3.436 -2.540; H 1.730 -4.078 0.018; H 2.720 -3.280 -1.196; H 1.461 -4.430 -1.705"}}, {"species": "Hacac", "name": "acetylacetone (enol)", "formula": "C5H8O2", "smiles": "CC(=O)/C=C(/C)O", "spin": "singlet"}], "run_times": ["search over shapes, conformers and spins, with the learned potential OrbMol-v2, 4 runs (2 to 29 atoms): 10 to 203 s each on 4 vCPUs (AMD EPYC).", "PBE0-D3(BJ) relaxations and vibrations, in the DFT code (29 atoms): 356 s on 16 vCPUs (AMD EPYC).", "single points in four functionals, with PBE0's charges and bond orders, in the DFT code, 2 runs (29 to 31 atoms): 172 to 313 s each on 16 vCPUs (AMD EPYC).", "PBE0-D3(BJ) relaxations and vibrations, in the DFT code, 2 runs (2 to 15 atoms): 3 to 47 s each on 4 vCPUs (AMD EPYC).", "single points in four functionals, with PBE0's charges and bond orders, in the DFT code, 2 runs (2 to 15 atoms): 10 to 66 s each on 4 vCPUs (AMD EPYC).", "PBE0-D3(BJ) relaxations and vibrations, in the DFT code (16 atoms): 424 s on 8 vCPUs (AMD EPYC).", "single points in four functionals, with PBE0's charges and bond orders, in the DFT code (16 atoms): 426 s on 8 vCPUs (AMD EPYC).", "PBE0 single points without and with spin–orbit coupling, in the DFT code, 2 runs (29 to 31 atoms): 17 to 22 s each on 16 vCPUs (AMD EPYC).", "CCSD(T) in a triple-zeta basis, and MP2 in a quadruple-zeta one, in the DFT code, 2 runs (29 to 31 atoms): 78 to 96 s each on one H200.", "PBE0 single points without and with spin–orbit coupling, in the DFT code, 2 runs (2 to 15 atoms): 3 to 7 s each on 4 vCPUs (AMD EPYC).", "CCSD(T) in a triple-zeta basis, and MP2 in a quadruple-zeta one, in the DFT code (2 atoms): 3 s on 4 vCPUs (AMD EPYC).", "PBE0 single points without and with spin–orbit coupling, in the DFT code (16 atoms): 24 s on 8 vCPUs (AMD EPYC).", "CCSD(T) in a triple-zeta basis, and MP2 in a quadruple-zeta one, in the DFT code, 2 runs (15 to 16 atoms): 54 to 609 s each on 16 vCPUs (AMD EPYC).", "search for the saddle point, with the learned potential OrbMol-v2 (31 atoms): 725 s on 4 vCPUs (AMD EPYC).", "PBE0-D3(BJ) saddle search and vibrations, in the DFT code (31 atoms): 1,095 s on 16 vCPUs (AMD EPYC)."]}